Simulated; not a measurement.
{"formula": "Sr10CuFe4O20", "space_group": "I4/m", "property": "relaxed structure and formation energy", "method": {"name": "r²SCAN+U (U = 3 eV on Cu and 2.5 eV on Fe)", "program": "dft", "known_error": "On oxides, oxysalts and halides of mono- and divalent Cu in our tests, each left out of the fit of its elements' energies, it missed measured formation enthalpies by 0.02 eV per atom on average. Its competing phases and elements may have used any of our builds. Put on one zero, their energies agreed within 0.13 meV per atom in nine of ten, but about one magnetic run in fifty ended in another state."}, "notes": ["A learned potential took the relaxation's first steps, and DFT finished it. No distortion of lower symmetry was looked for, except any that an order of spins or orbitals brings, so the crystal may be unstable against one.", "The hull is built from a list of measured and predicted phases of these elements, in the same method. Most of those were relaxed by a learned potential and then loosely by DFT, which in a few left the potential's cell as it was.", "The energies of the metals with a U, and of O₂, F₂ and Cl₂, each have a shift that is fitted to measured formation enthalpies.", "The states at the Fermi level are averaged over about 0.1 eV.", "A label such as Sr1 counts that element's sites, in the structure's order.", "The formation energy is relative to fcc Sr (ferromagnetic in r²SCAN, unlike the real metal; the moments lower that metal by about 8 meV per Sr atom), Cu's fitted energy, Fe's fitted energy and O₂'s fitted energy.", "Our list of phases has no other structure of this formula, so none was compared.", "r²SCAN+U can choose the wrong magnetic order, or give one to a crystal that really has none."], "caution": "Some of these results are doubtful; see the notes after them.", "values": {"formation_energy_eV_per_atom": -2.428, "energy_above_hull_meV_per_atom": 3, "band_gap_eV": 0.0, "states_at_fermi_level_per_eV_per_atom": 0.06, "unenhanced_sommerfeld_coefficient_mJ_per_K2_per_mol_of_atoms": 0.15, "density_g_per_cm3": 5.36, "volume_Å3_per_atom": 13.13, "magnetic_order": "ferrimagnetic", "kind_of_order_is_decided_in_this_method": false, "net_moment_μB_per_formula_unit": 13.0, "dimensions_of_bonding": 3, "is_polar": false, "nearest_neighbours_Å": {"Fe–O": 1.85, "Cu–O": 2.0, "Sr–O": 2.42}, "neighbours": {"Sr1 and Sr2": "9 O at 2.42 to 2.76 Å", "Cu": "6 O (4 at 2.00 and 2 at 2.02 Å) [CuO₆ octahedron]", "Fe": "6 O (1 at 1.85, 3 at 1.92 and 2 at 1.93 Å) [FeO₆ octahedron]", "O1 and O4": "2 Fe at 1.92 to 1.93 Å (180° apart) and 4 Sr at 2.61 to 2.64 Å", "O2": "1 Cu at 2.02 Å and 5 Sr (1 at 2.42 and 4 at 2.69 Å)", "O3": "1 Fe at 1.85 Å, 1 Cu at 2.00 Å (Fe–O–Cu 180°) and 4 Sr at 2.59 Å", "O5": "1 Fe at 1.92 Å and 5 Sr at 2.51 to 2.76 Å"}, "shortest_distances_of_other_pairs_Å": {"Sr–Cu": 3.2, "Sr–Fe": 3.24, "Sr–Sr": 3.52, "Fe–Fe": 3.85, "Cu–Fe": 3.85}, "lowest_mixture_of_other_formulas": [{"formula": "Sr2FeO4", "space_group": "I4/mmm", "share_of_atoms": 0.8, "formation_energy_eV_per_atom": -2.517, "structure_is_from": "the Materials Project"}, {"formula": "Sr4Cu2O7", "space_group": "P2_1/c", "share_of_atoms": 0.093, "formation_energy_eV_per_atom": -2.22, "structure_is_from": "the Materials Project"}, {"formula": "SrO2", "space_group": "C2/c", "share_of_atoms": 0.054, "formation_energy_eV_per_atom": -2.196, "structure_is_from": "OQMD"}, {"formula": "Sr3Cu4O8", "space_group": "P-1", "share_of_atoms": 0.054, "formation_energy_eV_per_atom": -1.743, "structure_is_from": "our own calculations"}], "energy_above_that_mixture_meV_per_atom": 3}, "structure": {"cell": {"a": 8.614, "c": 12.387}, "sites": [["Sr", "4e", 0, 0, 0.3578], ["Sr", "16i", 0.0975, 0.2947, 0.1423], ["Cu", "2a", 0, 0, 0], ["Fe", "8h", 0.1995, 0.6002, 0], ["O", "4c", 0, 0.5, 0], ["O", "4e", 0, 0, 0.1628], ["O", "8h", 0.1041, 0.7926, 0], ["O", "8h", 0.2997, 0.4002, 0], ["O", "16i", 0.0978, 0.2999, 0.3451]], "relaxed_in": "r²SCAN+U (U = 3 eV on Cu and 2.5 eV on Fe)", "before_relaxation": {"source": "a guess, made by putting other elements into another crystal's structure, and relaxing or resizing it with learned potentials", "space_group": "I4/m", "cell": {"a": 8.613, "c": 12.313}, "sites": [["Sr", "4e", 0, 0, 0.3575], ["Sr", "16i", 0.0985, 0.2967, 0.142], ["Cu", "2a", 0, 0, 0], ["Fe", "8h", 0.1996, 0.5999, 0], ["O", "4c", 0, 0.5, 0], ["O", "4e", 0, 0, 0.1597], ["O", "8h", 0.1034, 0.7913, 0], ["O", "8h", 0.3015, 0.3973, 0], ["O", "16i", 0.0963, 0.2999, 0.3458]]}}, "notes_on_the_results": {"notes": ["Through its 9 O, Sr1 shares faces with 5 Sr and 4 Fe, edges with 4 Sr, and corners with 8 Sr and 1 Cu. Through its 9 O, Sr2 shares faces with 5 Sr, 1 Cu and 3 Fe, edges with 4 Sr, and corners with 8 Sr and 1 Fe. Through its 6 O, Cu shares faces with 8 Sr, and corners with 2 Sr and 4 Fe. Through its 6 O, Fe shares faces with 8 Sr, and corners with 2 Sr, 1 Cu and 3 Fe (Fe–O–Fe 180°).", "The SrO₂ in the mixture lies 9 meV per atom below a measured form, which is in space group I4/mmm (COD 1010114).", "The relaxed crystal is itself among the listed phases, one built by analogy with a form of Sr₁₀CuRu₄O₂₀.", "The magnetic order is undecided, since the lowest states are too close to rank with confidence.", "The Cu ions lie on a symmetry axis and, by a rough count from the net moment, may have their d level partly filled, and no run started from a Jahn–Teller distortion that alternates from ion to ion. So r²SCAN+U could have missed a gap that needs such a distortion, or an order of the orbitals or charges.", "Occupations of the d shells' natural orbitals, out of 1 for each spin, with U = 3 eV on Cu and 2.5 eV on Fe: Cu, majority 1.00 × 2, 0.99 × 2, 0.98 and minority 1.00 × 3, 0.68, 0.55; Fe, majority 1.00 × 3, 0.86, 0.78 and minority 0.38, 0.32, 0.18, 0.17 × 2.", "The electrons with a U may settle in several states, and this is the lowest that a search found in this cell.", "The crystal comes out as a metal with its U, which suits insulators: a U favours moments, and an order of charges or orbitals that would open a gap can be missed."]}, "run_times": {"relaxation_and_ground_state": ["The learned potential PET-OMat, first guess at the structure, which DFT may not use (35 atoms): 11 s on 4 vCPUs (Intel Xeon).", "r²SCAN+U single point, 30 runs: from 7 s (35 atoms, 4×4×4 k-mesh, light settings) to 4.4 min (140 atoms, 50 k-points, spin-polarised) on 16 vCPUs, summing to 22 min.", "r²SCAN+U single point, 6 runs (35 atoms, 16 k-points, spin-polarised, light settings): 14 to 41 s each on 4 vCPUs (AMD EPYC), summing to 2.8 min.", "r²SCAN+U search for the lowest filling of the orbitals, 2 runs (35 atoms, 2×2×2 k-mesh, spin-polarised, light settings): 31 s to 4.4 min each on 4 vCPUs (AMD EPYC).", "r²SCAN+U relaxation, 2 runs (spin-polarised): 68 s (35 atoms, 108 k-points, 8 steps) and 1.8 min (70 atoms, 54 k-points, 6 steps) on 16 vCPUs.", "r²SCAN+U relaxation (35 atoms, 108 k-points, spin-polarised, 8 steps): 5.8 min on 16 vCPUs (AMD EPYC).", "r²SCAN+U relaxation (140 atoms, 36 k-points, spin-polarised, 8 steps): 39 min on 32 vCPUs (AMD EPYC).", "r²SCAN+U single point with band energies, 2 runs (35 atoms, 200 k-points, spin-polarised): 44 s (bands at 27 k-points) and 69 s (bands at 78 k-points) on 16 vCPUs (AMD EPYC).", "Together these used 30 vCPU-hours."]}}